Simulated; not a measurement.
{"formula": "KCo4(PO4)3", "space_group": "Pnnm", "property": "Bader charges", "method": {"name": "r²SCAN+U (U = 2.3 eV on Co), with Bader's analysis of the density", "program": "our DFT code", "known_error": "In our tests on over 100 crystals, our DFT code's and VASP's mean charges of an element differed by 0.01 e in the median, and by about 0.3 e at most, in perchlorates, where our DFT code's match a calculation with all the electrons."}, "notes": ["A Bader charge is not an oxidation state: in a salt it's usually smaller, and in an alloy it also counts how the atoms share the space.", "Our own script averages the atoms' charges, and gives any maximum of the density on a bond between two like atoms of a non-metal or metalloid to those atoms.", "The remaining notes are on the crystal's structure and ground state.", "In our tests on oxides, the gap in r²SCAN with a U missed measured ones by 0.5 eV on average, and was about as often too wide as too narrow.", "r²SCAN+U can choose the wrong magnetic order, or give one to a crystal that really has none."], "caution": "The crystal's structure or ground state is in some doubt; see the notes after the results.", "structure": {"cell": {"a": 9.638, "b": 16.551, "c": 6.16}, "sites": [["K", "4g", 0.2001, 0.0362, 0], ["Co", "4g", 0.0395, 0.5902, 0], ["Co", "4g", 0.481, 0.6407, 0], ["Co", "8h", 0.2509, 0.7974, 0.249], ["P", "4g", 0.0429, 0.2199, 0], ["P", "4g", 0.2924, 0.4626, 0], ["P", "4g", 0.456, 0.1665, 0], ["O", "4g", 0.106, 0.3079, 0], ["O", "4g", 0.1164, 0.7748, 0], ["O", "4g", 0.1339, 0.4776, 0], ["O", "4g", 0.3604, 0.5448, 0], ["O", "4g", 0.3838, 0.8238, 0], ["O", "4g", 0.3881, 0.2542, 0], ["O", "8h", 0.0924, 0.6223, 0.2978], ["O", "8h", 0.1004, 0.1813, 0.2071], ["O", "8h", 0.163, 0.9114, 0.3003]], "relaxed_in": "r²SCAN+U (U = 2.3 eV on Co)", "starting_structure": "a calculated one from the Materials Project"}, "values": {"mean_charges_e": {"K": 0.89, "Co": 1.47, "P": 3.87, "O": -1.53}, "mean_basin_volumes_Å3": {"K": 19.9, "Co": 9.8, "P": 2.8, "O": 14.5}}, "ground_state": {"method": "r²SCAN+U", "program": "our DFT code", "energy_above_hull_meV_per_atom": 2, "magnetic_order": "ferrimagnetic", "kind_of_order_is_decided_in_this_method": false}, "notes_on_the_results": {"notes": ["The remaining notes are on the crystal's structure and ground state.", "The magnetic order is undecided, since the lowest states are too close to rank with confidence."]}, "run_times": {"this_property": ["Our DFT code, r²SCAN+U single point with Bader charges (80 atoms, 40 k-points, spin-polarised): 11 min on 16 vCPUs (Intel Xeon)."]}}